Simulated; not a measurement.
{"formula": "Bi6TeO12", "space_group": "R-3", "property": "doping limits", "method": {"name": "r²SCAN+rVV10 supercells of the charged native defects, at one k-point, corrected for their size, and set against HSE06's band edges", "program": "VASP 6.6.1, with our DFT code for the band edges and the permittivity, and pydefect 0.10.1 for the correction", "known_error": "Where two crystals' limits differed by 0.75 eV or more, the one with the lower value had reached the higher measured carrier density in 26 of 26 p-type pairs, mostly against three oxides, and 36 of 47 n-type ones, and in wide gaps the limits can be too hopeful by 0.7 eV or more."}, "notes": ["The limits are from vacancies of Bi, Te and O; the vacancy of a whole TeO₆ ion; interstitial Bi, Te and O; the antisites O on Bi, O on Te, Bi on O, Te on O, Te on Bi and Bi on Te. Net charges are in brackets, with any spin. With its electrons paired, each is taken at its usual charges, or, if it has none, at growing charges of both signs, up to one that is too great for it, and beyond 4 only as far as its ions' full charges lead. Unpaired electrons are tried where one of those states has a level for them. A listed state needn't be the defect's stable one anywhere in the gap, and at a high charge may include carriers that the host traps beside it. No molecular ion was calculated as an interstitial. The supercell has 76 atoms, and its images lie 10.4 Å apart. There, at one mean-value k-point, away from Γ, VASP relaxed 126 defect structures with PBEsol, and then, with r²SCAN+rVV10, each defect's best at each charge that it held. A relaxation stops, often at its first step in the second functional, once it is predicted to gain under 4 meV more in the first or 8 meV in the second, and that gain is counted. One that runs out of steps may have up to 50 meV left. The size correction (after Kumagai and Oba) uses a static permittivity of 21 to 40 by axis.", "A limit is the Fermi level at which the first of these native defects costs nothing, and says nothing of whether a dopant dissolves or is shallow.", "The remaining notes are on the crystal's structure and ground state.", "Without spin–orbit coupling, a wide gap in r²SCAN+rVV10 of an oxide of Bi is typically within about 10% of the measured edge of absorption.", "With spin–orbit coupling a gap in r²SCAN+rVV10 is usually too narrow, so it needn't be nearer the real one than the gap without."], "caution": "Some of these results are doubtful; see the notes after them.", "values": {"host_band_gap_eV": 3.52, "p_type_limit_above_valence_band_eV": 0.86, "n_type_limit_below_conduction_band_eV": 1.26, "growth_for_these_limits": "the best for each doping"}, "structure": {"cell": {"a": 10.41, "c": 9.317}, "sites": [["Bi", "18f", 0.0465, 0.2393, 0.6558], ["Te", "3a", 0, 0, 0], ["O", "18f", 0.0428, 0.172, 0.8845], ["O", "18f", 0.039, 0.2019, 0.3902]], "relaxed_in": "r²SCAN+rVV10", "starting_structure": "a calculated one from the Open Quantum Materials Database"}, "ground_state": {"method": "r²SCAN+rVV10", "program": "our DFT code", "energy_above_hull_meV_per_atom": 17, "magnetic_order": "none"}, "notes_on_the_results": {"notes": ["Aligned by the mean electrostatic potential, HSE06's valence-band top lies 0.46 eV below r²SCAN+rVV10's, and its conduction-band bottom 0.27 eV above r²SCAN+rVV10's, whose gap is 2.79 eV with the supercell's settings. These values leave out spin–orbit coupling, which narrows the ground state's gap by 0.23 eV. The chemical potentials are bounded by the crystal's competing phases, calculated in our DFT code with r²SCAN+rVV10 at 0 K, and by O₂ at 1000 K and 1 bar, with free energies from CODATA and the NIST-JANAF tables. Any lower form of its own formula is ignored. These energies put the crystal 17 meV per atom above its competing phases of other formulas, which is within the functional's error, so it is taken as level with them, which narrows the chemical potentials' range or fixes them.", "p-type limit: 0.86 eV, counted from the valence-band top into the gap. With the Fermi level there, the TeO₆ vacancy (6+) and the O vacancy (2+) cost nothing. This is with chemical potentials, counted from the elements at 0 K, of −1.71 eV for Bi, −2.33 eV for Te and −1.10 eV for O, in equilibrium with O₂ gas at 1000 K and 1 bar, solid Bi₂O₃ from the Materials Project and solid Bi₆Te₂O₁₅.", "In that growth, with the Fermi level at the valence-band top, the formation energies, in the order in which the donors would pin it, are −5.14 eV for the TeO₆ vacancy (6+), −1.71 eV for the O vacancy (2+), −3.42 eV for interstitial Te (6+), −2.12 eV for Bi on O (5+), −2.38 eV for Te on O (6+), −1.62 eV for interstitial Bi (5+), −1.38 eV for interstitial Te (5+, spin 1/2), −0.27 eV for Te on Bi (+), −0.77 eV for interstitial Bi (4+, spin 1/2), −0.63 eV for interstitial Te (4+), −0.35 eV for interstitial Bi (3+), −0.10 eV for Te on O (5+, spin 1/2), 0.41 eV for Bi on O (4+, spin 1/2), 0.63 eV for Te on O (4+), 1.11 eV for Bi on O (3+), 1.68 eV for interstitial Te (3+, spin 1/2), 1.78 eV for Te on O (3+, spin 1/2), 4.58 eV for O on Bi (4+, spin 1/2), 3.90 eV for O on Bi (3+, spin 1), 2.75 eV for Te on O (2+), 2.86 eV for Bi on O (2+, spin 1/2), 3.90 eV for O on Bi (2+, spin 1/2), 7.32 eV for O on Te (2+, spin 1), 4.24 eV for Bi on O (+), 4.51 eV for O on Bi (+) and 7.42 eV for O on Te (+, spin 1/2). Where a defect costs more at a greater charge, by these energies it never takes that charge with the Fermi level in the gap. For O on Te (4+) and O on Te (3+) there is only a rough estimate from PBEsol, by which each would pin the Fermi level later. Around the TeO₆ vacancy (6+), its 12 nearest Bi (at first 3.93 Å away) move about 0.1 Å outwards, counted from where the ion's middle was.", "n-type limit: 1.26 eV, counted from the conduction-band bottom into the gap. With the Fermi level there, interstitial O (2−) costs nothing. This is with chemical potentials, counted from the elements at 0 K, of −0.75 eV for Bi, −0.40 eV for Te and −1.74 eV for O, in equilibrium with solid Bi₂O₃ from the Materials Project, solid Bi₆Te₂O₁₅ and solid Bi₂O₂(TeO₃) from the Materials Project.", "In that growth, with the Fermi level at the conduction-band bottom, the formation energies, in the order in which the acceptors would pin it, are −2.52 eV for interstitial O (2−), −3.51 eV for Bi on Te (3−), −1.66 eV for Bi on Te (2−, spin 1/2), −2.18 eV for the Bi vacancy (3−), −3.89 eV for the Te vacancy (6−), −2.27 eV for O on Bi (5−), −2.15 eV for the Te vacancy (5−, spin 1/2), −1.21 eV for O on Te (6−), −0.19 eV for Bi on Te (−), −0.27 eV for O on Bi (4−, spin 1/2), 0.01 eV for interstitial O (−, spin 1/2), 0.36 eV for O on Te (5−, spin 1/2), 0.89 eV for O on Bi (3−), 1.22 eV for Te on O (3−, spin 1/2), 0.94 eV for the Bi vacancy (2−, spin 1/2), 2.05 eV for O on Te (4−), 1.21 eV for Te on O (2−), 2.64 eV for O on Bi (2−, spin 1/2), 3.98 eV for O on Te (3−, spin 1/2), 2.78 eV for Te on O (−, spin 1/2), 6.03 eV for O on Te (2−), 3.43 eV for Bi on O (−), 4.49 eV for O on Bi (−) and 8.20 eV for O on Te (−, spin 1/2). Where a defect costs more at a greater charge, by these energies it never takes that charge with the Fermi level in the gap. For O on Te (8−), Bi on O (3−), Bi on O (2−), Bi on O (4−) and Te on O (4−) there is only a rough estimate from PBEsol, by which each would pin the Fermi level later. Interstitial O (2−) has 3 Bi at 2.12 Å and 3 O at 2.50 Å.", "HSE06 often falls short in a gap this wide. DD-RSH-CAM, a hybrid whose exact exchange follows the crystal's screening in r²SCAN, puts the band edges 4.1 eV apart, by our DFT code and without spin–orbit coupling. In oxides that is often 0.5 eV or more too wide. With its edges in place of HSE06's, the same defects would give a p-type limit of 1.23 eV and an n-type limit of 1.49 eV. In our tests on four oxides and nitrides, published n-type limits lay within about 0.2 eV of DD-RSH-CAM's, and three p-type ones between the two hybrids'.", "Te on O (8+), Te on O (7+), Te on Bi (3+) and Te on Bi (2+) are left out, since each doesn't hold that charge here, and takes electrons from the valence band or from distant atoms. Whether a defect holds a charge was tested only in PBEsol or r²SCAN, so a state that is left out might be held with the Fermi level between r²SCAN's band edge and HSE06's. A hole or an electron in a wide orbital that is made of a band's own states is taken to move with that band's edge from r²SCAN to HSE06. The formation energies above include that change, which is 0.46 eV for O on Bi (3+, spin 1), 1.38 eV for O on Bi (4+, spin 1/2), 0.46 eV for O on Te (2+, spin 1) and 0.46 eV for the Bi vacancy (2−, spin 1/2)."]}, "run_times": {"this_property": ["Our DFT code, r²SCAN single point (19 atoms, 54 k-points): 9 s on 4 vCPUs (AMD EPYC).", "Our DFT code, r²SCAN single point (19 atoms, 144 k-points): 9 s on 16 vCPUs (AMD EPYC).", "Our DFT code, r²SCAN single point with band energies, 3 runs (19 atoms, 54 k-points): from 9 s (bands at 48 k-points) to 12 s (bands at 68 k-points) on 16 vCPUs (AMD EPYC), summing to 30 s.", "Our DFT code, r²SCAN single point with band energies (19 atoms, 80 k-points, bands at 4 k-points): 12 s on 4 vCPUs (AMD EPYC).", "Our DFT code, HSE06 single point with band energies (19 atoms, 54 k-points, bands at 3 k-points): 1.8 min on 16 vCPUs (AMD EPYC).", "Our DFT code, r²SCAN DFPT Γ-point phonons, permittivity and Born charges with their ground state (19 atoms, 54 k-points, further k-points of its own for the field's response): 49 s on 16 vCPUs (AMD EPYC).", "pydefect, finite-size charge corrections, 184 runs: 2 to 4 s each on 4 vCPUs, summing to 7.3 min.", "Our DFT code, r²SCAN DFPT permittivity and Born charges with their ground state (19 atoms, 54 k-points, further k-points of its own for the field's response): 12 s on 16 vCPUs (AMD EPYC).", "Our DFT code, RPA@r²SCAN dielectric matrix at one q-point with its ground state (19 atoms, 4 k-points, 1,216 empty bands, 150 eV screening cutoff): 25 s on 16 vCPUs (AMD EPYC).", "Our DFT code, DD-RSH-CAM single point (19 atoms, 54 k-points): 69 s on 16 vCPUs (AMD EPYC).", "Our DFT code, DD-RSH-CAM's screened stand-in single point with band energies (19 atoms, 54 k-points, bands at 3 k-points): 2.2 min on 16 vCPUs (AMD EPYC).", "Its runs, timed or not, include those on the perfect crystal, and any on an element, but not those behind its hull of competing phases."]}}